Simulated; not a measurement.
{"formula": "Ta5Nb2Co6", "space_group": "R-3m", "property": "magnetic moments under pressure", "method": {"name": "r²SCAN, from cells of slightly less and more volume with the shape and atoms relaxed, at 0 K", "program": "dft", "known_error": "In our tests of r²SCAN on three strongly magnetic metals, the net moment's fall with pressure was within 12% of the measured one in two of them, but three times too small in YFe₂, and in 29 crystals whose d ln m/d ln V was 1 or more, another meta-GGA found no magnetic order in half, and typically differed by a factor of two in the rest."}, "notes": ["The values leave out spin–orbit coupling.", "The remaining notes are on the crystal's structure and ground state.", "r²SCAN puts the magnetic metals Cr, Fe and Co too low in energy beside many of their compounds, so one that has been made can seem unstable, most of all where that element is among its competing phases.", "r²SCAN can give a metal moments that are too large, or that the real one lacks, and can choose the wrong order."], "caution": "Some of these results are doubtful; see the notes after them.", "structure": {"cell": {"a": 4.943, "c": 26.271}, "sites": [["Ta", "3a", 0, 0, 0], ["Ta", "6c", 0, 0, 0.1659], ["Ta", "6c", 0, 0, 0.4498], ["Nb", "6c", 0, 0, 0.3455], ["Co", "18h", 0.163, 0.837, 0.7458]], "relaxed_in": "r²SCAN", "starting_structure": "a calculated one from the Open Quantum Materials Database"}, "values": {"log_moment_slope_with_log_volume": null, "hydrostatic_bulk_modulus_GPa": 168}, "ground_state": {"method": "r²SCAN", "program": "dft", "energy_above_hull_meV_per_atom": 40, "magnetic_order": "antiferromagnetic", "kind_of_order_is_decided_in_this_method": false}, "notes_on_the_results": {"notes": ["With 2% less and more volume (steps of 0.02 in ln V), and the shape and atoms relaxed, in the same magnetic order, the pressure changes by +2.93 and −3.80 GPa, which is a bulk modulus of 168 GPa. Each 1% of volume changes a by 0.27% and c by 0.45%.", "The integral of the spin density's size, which is 0.52 μB per atom, changes by −31.25% when squeezed and by +15.58% when stretched. Those make no single slope, as where the spin state changes. The squeezed side alone gives a d ln m/d ln V of 15.62 and the stretched side 7.79, and neither counts as a result.", "Its elastic constants give a hydrostatic bulk modulus of 194 GPa instead, so the modulus and any slopes are rough.", "The remaining notes are on the crystal's structure and ground state.", "The magnetic order is undecided, since the lowest states are too close to rank with confidence.", "In its magnetic order, a distortion strains the crystal by up to 1.3% and shifts atoms by up to 0.01 Å, which is averaged out in the structure that is given."]}, "run_times": {"this_property": ["r²SCAN relaxation in a fixed cell, 11 runs (13 atoms, 500 k-points, spin-polarised): from 87 s (2 steps) to 5.1 min (3 steps) on 16 vCPUs, summing to 26 min."]}}